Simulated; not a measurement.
{"formula": "LaPa3N6", "space_group": "P2_1/m", "property": "band gap", "method": {"name": "HSE06, without phonons or spin–orbit coupling, but for the values that name the coupling", "program": "dft", "known_error": "In our three tests on gaps that end in an empty f level, HSE06 without spin–orbit coupling lay 0 to 1.1 eV above the measured optical gap."}, "notes": ["HSE06's band edges were sought on its k-mesh, at points where the ground state's bands lie at or near their edges, and where its own levels pointed to a narrower gap. So a place that symmetry doesn't fix is usually taken from those bands, and is only rough.", "The change that spin–orbit coupling makes to the gap is from HSE06 made self-consistent with it.", "Coordinates of k are in the reciprocal axes of the conventional cell.", "The remaining notes are on the crystal's structure and ground state.", "Few compounds of Pa have been made, so a missing competing phase is likelier than usual."], "values": {"band_gap_eV": 1.74, "gap_type": "indirect", "valence_top_at": "near k = (0.01, 0.44, 0.02)", "conduction_bottom_at": "Γ", "least_direct_gap_eV": 2.0, "least_direct_gap_at": "Γ", "band_gap_with_spin_orbit_eV": 1.64, "least_direct_gap_with_spin_orbit_eV": 1.97}, "structure": {"cell": {"a": 9.325, "b": 3.596, "c": 9.418, "beta": 105.4}, "sites": [["La", "2e", 0.0723, 0.25, 0.1861], ["Pa", "2e", 0.17, 0.25, 0.5842], ["Pa", "2e", 0.4719, 0.25, 0.3227], ["Pa", "2e", 0.6819, 0.25, 0.0213], ["N", "2e", 0.1277, 0.25, 0.9385], ["N", "2e", 0.4024, 0.25, 0.5468], ["N", "2e", 0.4509, 0.25, 0.0807], ["N", "2e", 0.6919, 0.25, 0.7792], ["N", "2e", 0.7313, 0.25, 0.2812], ["N", "2e", 0.9283, 0.25, 0.5804]], "relaxed_in": "r²SCAN", "starting_structure": "a calculated one from the Alexandria database"}, "ground_state": {"method": "r²SCAN", "program": "dft", "energy_above_hull_meV_per_atom": 0, "band_gap_eV": 1.17, "band_gap_with_spin_orbit_eV": 1.07, "magnetic_order": "none"}, "run_times": {"this_property": ["HSE06 single point with band energies, 2 runs (20 atoms): 76 s (18 k-points, bands at 1 k-point) and 6.1 min (48 k-points, bands at 7 k-points) on 16 vCPUs (AMD EPYC).", "HSE06+SOC single point with band energies (20 atoms, 18 k-points, bands at 1 k-point): 13 min on 32 vCPUs (Intel Xeon).", "Together these used 9.0 vCPU-hours."]}}